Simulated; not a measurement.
{"formula": "BaMnTeO6", "space_group": "P312", "property": "band gap", "method": {"name": "HSE06, without phonons or spin–orbit coupling, but for the values that name the coupling", "program": "dft", "known_error": "In our tests on 44 magnetic insulators of 3d metals, HSE06 missed the measured gap, mostly an edge of absorption, by 0.7 eV on average, and was usually too wide."}, "notes": ["Whether the gap is direct is judged in the zone of the magnetic cell, which is twice as large as the crystal's primitive cell and folds its bands.", "Excitations within a partly filled d shell can absorb light far below this gap.", "That is with the moments along c, and is only an estimate, since a magnet's band edges may be other states in the two methods.", "The remaining notes are on the crystal's structure and ground state.", "r²SCAN+U can choose the wrong magnetic order, or give one to a crystal that really has none."], "structure": {"cell": {"a": 5.115, "c": 5.824}, "sites": [["Ba", "1a", 0, 0, 0], ["Mn", "1d", "1/3", "2/3", 0.5], ["Te", "1f", "2/3", "1/3", 0.5], ["O", "6l", 0.0028, 0.386, 0.6854]], "relaxed_in": "r²SCAN+U (U = 1.7 eV on Mn)", "starting_structure": "a calculated one from the Alexandria database"}, "values": {"band_gap_eV": 4.21, "gap_type": "direct", "least_direct_gap_eV": 4.21, "band_gap_with_spin_orbit_eV": 4.2, "sizes_of_the_largest_moments_within_atomic_spheres_μB": {"Mn": 2.65}}, "ground_state": {"method": "r²SCAN+U", "program": "dft", "energy_above_hull_meV_per_atom": 0, "band_gap_eV": 2.96, "band_gap_with_spin_orbit_eV": 2.95, "magnetic_order": "antiferromagnetic"}, "notes_on_the_results": {"notes": ["The gap with spin–orbit coupling is HSE06's, less the 0.01 eV that the coupling takes from the gap in r²SCAN+U on this structure."]}, "run_times": {"this_property": ["HSE06 single point with band energies (18 atoms, 24 k-points, bands at 5 k-points, spin-polarised): 57 s on 16 vCPUs (AMD EPYC)."]}}